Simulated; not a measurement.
{"formula": "Sc6OsO12", "space_group": "R-3", "property": "effective masses", "method": {"name": "r²SCAN without spin–orbit coupling or phonons, as the bare bands' conductivity masses, averaged over each edge's carriers at 300 K", "program": "The DFT code and BoltzTraP2 26.3.1"}, "notes": ["A carrier's mass is the harmonic mean over directions.", "The distance to the next band is the least at one k-point, among the states within 0.1 eV of the edge.", "The masses are averaged over magnetic domains.", "Spin–orbit coupling on its heavy atoms can change the masses markedly.", "The moments are held in their order, which a real crystal may have lost at 300 K. Another order, even of nearly the same energy, can halve or double a heavy mass.", "The remaining notes are on the crystal's structure and ground state.", "The magnetic orders were compared without spin–orbit coupling, which is strong on Os, and can change which is lowest.", "r²SCAN can choose the wrong magnetic order, or give one to a crystal that really has none."], "caution": "Some of these results are doubtful; see the notes after them.", "structure": {"cell": {"a": 9.242, "c": 8.714}, "sites": [["Sc", "18f", 0.0337, 0.2494, 0.6401], ["Os", "3a", 0, 0, 0], ["O", "18f", 0.0255, 0.1864, 0.8814], ["O", "18f", 0.0247, 0.2174, 0.3948]], "relaxed_in": "r²SCAN", "starting_structure": "a calculated one from the Alexandria database"}, "values": {"electron_mass_mₑ": 3.2, "electron_masses_by_direction_mₑ": {"in the ab plane": 3.1, "along c": 3.4}, "electron_density_of_states_mass_mₑ": 3.5, "effective_density_of_conduction_states_at_300_K_per_cm3": 1.7e+20, "distance_to_the_next_conduction_band_of_its_spin_eV": 0.59, "hole_mass_mₑ": 33, "hole_masses_by_direction_mₑ": {"in the ab plane": 33, "along c": 34}, "hole_density_of_states_mass_mₑ": 17, "effective_density_of_valence_states_at_300_K_per_cm3": 1.8e+21, "distance_to_the_next_valence_band_of_its_spin_eV": 0.14}, "ground_state": {"method": "r²SCAN", "program": "dft", "energy_above_hull_meV_per_atom": 0, "magnetic_order": "antiferromagnetic"}, "notes_on_the_results": {"notes": ["The gap of these bands, 0.24 eV, is well under HSE06's, 1.39, but HSE06 can overstate the gaps of such compounds, so either may be the nearer.", "The real crystal may be a metal, without these band edges.", "The magnetic cell is twice as large as the crystal's primitive cell. That folds the bands, so the next band can be the same one, brought from another wavevector.", "The remaining notes are on the crystal's structure and ground state.", "In its magnetic order, a distortion strains the crystal by up to 0.9% and shifts atoms by up to 0.05 Å, which is averaged out in the structure that is given.", "The ground state's band edges weren't searched for again with spin–orbit coupling, so its gap with that may be too wide.", "Without a U, the gap in r²SCAN of a compound with moments on an open d shell can be several times too narrow."], "on_the_method": {"known_error": "We have no test on magnets or on bands as narrow as its electrons' and holes', whose masses depend strongly on the functional, and whose real carriers often hop as small polarons."}}, "run_times": {"this_property": ["r²SCAN single point with band energies, 5 runs (38 atoms, 128 k-points, spin-polarised): from 54 s (bands at 71 k-points) to 3.6 min (bands at 320 k-points) on 16 vCPUs, summing to 8.7 min.", "BoltzTraP2, band interpolation and Boltzmann transport (38 atoms, 6 bands, 182 irreducible k-points): 3 s on 4 vCPUs (AMD EPYC).", "Together these used 2.3 vCPU-hours."]}}